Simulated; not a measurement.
{"formula": "Bi2GaAlO6", "space_group": "P2_1/c", "property": "Bader charges", "method": {"name": "r²SCAN, with Bader's analysis of the density", "program": "our DFT code", "known_error": "In our tests on over 100 crystals, our DFT code's and VASP's mean charges of an element differed by 0.01 e in the median, and by about 0.3 e at most, in perchlorates, where our DFT code's match a calculation with all the electrons."}, "notes": ["A Bader charge is not an oxidation state: in a salt it's usually smaller, and in an alloy it also counts how the atoms share the space.", "Our own script averages the atoms' charges, and gives any maximum of the density on a bond between two like atoms of a non-metal or metalloid to those atoms.", "The values leave out spin–orbit coupling.", "The remaining notes are on the crystal's structure and ground state.", "With spin–orbit coupling a gap in r²SCAN is usually too narrow, so it needn't be nearer the real one than the gap without."], "structure": {"cell": {"a": 5.373, "b": 5.473, "c": 9.345, "beta": 125.06}, "sites": [["Bi", "4e", 0.2438, 0.0435, 0.7502], ["Ga", "2a", 0, 0, 0], ["Al", "2d", 0.5, 0, 0.5], ["O", "4e", 0.1768, 0.2065, 0.4625], ["O", "4e", 0.2575, 0.7152, 0.4619], ["O", "4e", 0.3297, 0.0191, 0.2547]], "relaxed_in": "r²SCAN", "starting_structure": "a calculated one from the Alexandria database"}, "values": {"mean_charges_e": {"Bi": 1.98, "Ga": 2.01, "Al": 2.59, "O": -1.43}, "mean_basin_volumes_Å3": {"Bi": 15.9, "Ga": 6.8, "Al": 3.2, "O": 11.8}}, "ground_state": {"method": "r²SCAN", "program": "our DFT code", "energy_above_hull_meV_per_atom": 80, "magnetic_order": "none"}, "notes_on_the_results": {"notes": ["The remaining notes are on the crystal's structure and ground state.", "Without spin–orbit coupling, a wide gap in r²SCAN of an oxide of Bi is typically within about 10% of the measured edge of absorption."]}, "run_times": {"this_property": ["Our DFT code, r²SCAN single point with Bader charges (20 atoms, 200 k-points): 11 s on 16 vCPUs (AMD EPYC)."]}}